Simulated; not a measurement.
{"formula": "LaY2Mg", "space_group": "P4mm", "property": "a calculation that gave no result", "of": {"calculation": "magnetocrystalline anisotropy", "settings": {"functional": "r2SCAN", "self-consistent": false}}, "method": {"name": "magnetocrystalline anisotropy, for the crystal as relaxed in r²SCAN", "program": "dft"}, "notes": ["The remaining notes are on the crystal's structure and ground state.", "r²SCAN can give a metal moments that are too large, or that the real one lacks, and can choose the wrong order."], "structure": {"cell": {"a": 3.754, "c": 9.184}, "sites": [["La", "1a", 0, 0, 0], ["Y", "1a", 0, 0, 0.4568], ["Y", "1b", 0.5, 0.5, 0.7193], ["Mg", "1b", 0.5, 0.5, 0.243]], "relaxed_in": "r²SCAN", "starting_structure": "a calculated one from the Alexandria database"}, "ground_state": {"method": "r²SCAN", "program": "dft", "energy_above_hull_meV_per_atom": 33, "magnetic_order": "antiferromagnetic"}, "notes_on_the_results": {"notes": ["The anisotropy is not settled, since the spins' response to spin–orbit coupling could not be solved."]}, "run_times": {"this_calculation": ["r²SCAN single point with force-theorem magnetic anisotropy, stopped by an error, 2 runs (8 atoms, 144 k-points, spin-polarised): 54 to 78 s each on 16 vCPUs (AMD EPYC)."]}}